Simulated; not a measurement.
{"formula": "LiSr2ReN4", "space_group": "P2_1/m", "property": "shifts of the vibrations at Γ with pressure", "method": {"name": "harmonic modes at Γ, from force constants by perturbation theory in r²SCAN, in cells with 2% less and more volume, with the shape and atoms relaxed", "program": "The DFT code, with our own scripts for the modes and their slopes", "known_error": "In our tests on 14 insulators without moments, half of 62 measured slopes, all under 10 cm⁻¹ per GPa, were met within 0.4, and nine in ten within 1.1."}, "notes": ["A Grüneisen parameter is −d ln ν/d ln V, and a slope is that times the frequency over the bulk modulus, both at zero pressure and 0 K.", "In our tests, two codes' Grüneisen parameters differed by up to 0.15 for lines above 170 cm⁻¹, and mostly by up to 0.4 for those from 90 to 150, and none under 90 was compared. For a line near 90 cm⁻¹ that pressure softens fast, they were −5.9 and −4.4.", "Polar modes are taken at their transverse frequencies.", "The cell's angles change too, so the axes' changes needn't add up to the volume's.", "The values leave out spin–orbit coupling.", "The remaining notes are on the crystal's structure and ground state.", "The gap in r²SCAN is typically 20 to 30% too narrow, by our tests."], "structure": {"cell": {"a": 6.167, "b": 5.852, "c": 6.888, "beta": 106.51}, "sites": [["Li", "2e", 0.1904, 0.25, 0.3106], ["Sr", "2e", 0.7175, 0.25, 0.4311], ["Sr", "2e", 0.7614, 0.25, 0.9432], ["Re", "2e", 0.2168, 0.25, 0.798], ["N", "2e", 0.3817, 0.25, 0.0625], ["N", "2e", 0.3994, 0.25, 0.6283], ["N", "4f", 0.0302, 0.0054, 0.7482]], "relaxed_in": "r²SCAN", "starting_structure": "a calculated one from the Materials Project"}, "values": {"highest_mode_slope_cm-1_per_GPa": 5.0, "highest_mode_gruneisen_parameter": 0.43, "least_gruneisen_parameter_of_modes_from_50_cm-1": 0.12, "modes": [{"frequency_cm-1": 72, "symmetry": "Au", "allowed_in": "infrared", "gruneisen_parameter": 6.2, "slope_cm-1_per_GPa": 5.5, "kinetic_energy_and_motion": "Sr 87%"}, {"frequency_cm-1": 86, "symmetry": "Bg", "allowed_in": "Raman", "gruneisen_parameter": 3.0, "slope_cm-1_per_GPa": 3.1, "kinetic_energy_and_motion": "Sr 73%, Re 17%"}, {"frequency_cm-1": 91, "symmetry": "Bg", "allowed_in": "Raman", "gruneisen_parameter": 3.3, "slope_cm-1_per_GPa": 3.7, "kinetic_energy_and_motion": "Sr 85%"}, {"frequency_cm-1": 101, "symmetry": "Ag", "allowed_in": "Raman", "gruneisen_parameter": 3.6, "slope_cm-1_per_GPa": 4.5, "kinetic_energy_and_motion": "Sr 95%"}, {"frequency_cm-1": 106, "symmetry": "Ag", "allowed_in": "Raman", "gruneisen_parameter": 0.8, "slope_cm-1_per_GPa": 1.0, "kinetic_energy_and_motion": "Sr 51%, Re 43%"}, {"frequency_cm-1": 109, "symmetry": "Au", "allowed_in": "infrared", "gruneisen_parameter": 2.0, "slope_cm-1_per_GPa": 2.7, "kinetic_energy_and_motion": "Sr 45%, N 36%, Re 18%"}, {"frequency_cm-1": 112, "symmetry": "Bu", "allowed_in": "infrared", "gruneisen_parameter": 3.8, "slope_cm-1_per_GPa": 5.2, "kinetic_energy_and_motion": "Sr 87%"}, {"frequency_cm-1": 112, "symmetry": "Ag", "allowed_in": "Raman", "gruneisen_parameter": 2.4, "slope_cm-1_per_GPa": 3.3, "kinetic_energy_and_motion": "Sr 52%, Re 38%"}, {"frequency_cm-1": 135, "symmetry": "Bg", "allowed_in": "Raman", "gruneisen_parameter": 2.2, "slope_cm-1_per_GPa": 3.6, "kinetic_energy_and_motion": "Re 56%, Sr 25%, N 19%; shifts ReN₄ groups"}, {"frequency_cm-1": 139, "symmetry": "Ag", "allowed_in": "Raman", "gruneisen_parameter": 1.3, "slope_cm-1_per_GPa": 2.2, "kinetic_energy_and_motion": "Re 56%, Sr 33%; shifts ReN₄ groups"}, {"frequency_cm-1": 148, "symmetry": "Bu", "allowed_in": "infrared", "gruneisen_parameter": 2.1, "slope_cm-1_per_GPa": 3.8, "kinetic_energy_and_motion": "Sr 61%, Re 33%"}, {"frequency_cm-1": 175, "symmetry": "Ag", "allowed_in": "Raman", "gruneisen_parameter": 1.06, "slope_cm-1_per_GPa": 2.3, "kinetic_energy_and_motion": "Sr 88%"}, {"frequency_cm-1": 188, "symmetry": "Bu", "allowed_in": "infrared", "gruneisen_parameter": 1.3, "slope_cm-1_per_GPa": 3.0, "kinetic_energy_and_motion": "Sr 95%"}, {"frequency_cm-1": 194, "symmetry": "Ag", "allowed_in": "Raman", "gruneisen_parameter": 1.71, "slope_cm-1_per_GPa": 4.1, "kinetic_energy_and_motion": "Sr 67%, Re 24%"}, {"frequency_cm-1": 196, "symmetry": "Bu", "allowed_in": "infrared", "gruneisen_parameter": 1.41, "slope_cm-1_per_GPa": 3.4, "kinetic_energy_and_motion": "Sr 67%, Re 26%"}, {"frequency_cm-1": 199, "symmetry": "Au", "allowed_in": "infrared", "gruneisen_parameter": 2.38, "slope_cm-1_per_GPa": 5.8, "kinetic_energy_and_motion": "N 79%; turns ReN₄ groups"}, {"frequency_cm-1": 222, "symmetry": "Au", "allowed_in": "infrared", "gruneisen_parameter": 1.13, "slope_cm-1_per_GPa": 3.1, "kinetic_energy_and_motion": "N 86%; turns ReN₄ groups"}, {"frequency_cm-1": 227, "symmetry": "Bg", "allowed_in": "Raman", "gruneisen_parameter": 0.95, "slope_cm-1_per_GPa": 2.6, "kinetic_energy_and_motion": "N 90%; turns ReN₄ groups"}, {"frequency_cm-1": 231, "symmetry": "Bu", "allowed_in": "infrared", "gruneisen_parameter": 4.71, "slope_cm-1_per_GPa": 13.3, "kinetic_energy_and_motion": "N 53%, Li 41%"}, {"frequency_cm-1": 246, "symmetry": "Bg", "allowed_in": "Raman", "gruneisen_parameter": 1.81, "slope_cm-1_per_GPa": 5.4, "kinetic_energy_and_motion": "N 92%; turns ReN₄ groups"}, {"frequency_cm-1": 262, "symmetry": "Ag", "allowed_in": "Raman", "gruneisen_parameter": 1.86, "slope_cm-1_per_GPa": 6.0, "kinetic_energy_and_motion": "Li 62%, N 31%"}, {"frequency_cm-1": 266, "symmetry": "Ag", "allowed_in": "Raman", "gruneisen_parameter": 3.35, "slope_cm-1_per_GPa": 10.9, "kinetic_energy_and_motion": "N 65%, Li 30%; turns ReN₄ groups"}, {"frequency_cm-1": 294, "symmetry": "Bu", "allowed_in": "infrared", "gruneisen_parameter": 1.03, "slope_cm-1_per_GPa": 3.7, "kinetic_energy_and_motion": "Li 52%, N 45%"}, {"frequency_cm-1": 346, "symmetry": "Au", "allowed_in": "infrared", "gruneisen_parameter": 0.12, "slope_cm-1_per_GPa": 0.5, "kinetic_energy_and_motion": "N 82%, Re 17%; bends ReN₄ groups"}, {"frequency_cm-1": 370, "symmetry": "Bg", "allowed_in": "Raman", "gruneisen_parameter": 0.28, "slope_cm-1_per_GPa": 1.2, "kinetic_energy_and_motion": "N 83%; bends ReN₄ groups"}, {"frequency_cm-1": 372, "symmetry": "Au", "allowed_in": "infrared", "gruneisen_parameter": 0.31, "slope_cm-1_per_GPa": 1.4, "kinetic_energy_and_motion": "N 99%; bends ReN₄ groups"}, {"frequency_cm-1": 388, "symmetry": "Bu", "allowed_in": "infrared", "gruneisen_parameter": 0.36, "slope_cm-1_per_GPa": 1.7, "kinetic_energy_and_motion": "N 89%; bends ReN₄ groups"}, {"frequency_cm-1": 407, "symmetry": "Ag", "allowed_in": "Raman", "gruneisen_parameter": 0.55, "slope_cm-1_per_GPa": 2.8, "kinetic_energy_and_motion": "N 93%; bends ReN₄ groups"}, {"frequency_cm-1": 409, "symmetry": "Bu", "allowed_in": "infrared", "gruneisen_parameter": 0.63, "slope_cm-1_per_GPa": 3.1, "kinetic_energy_and_motion": "N 88%; bends ReN₄ groups"}, {"frequency_cm-1": 410, "symmetry": "Bg", "allowed_in": "Raman", "gruneisen_parameter": 0.43, "slope_cm-1_per_GPa": 2.1, "kinetic_energy_and_motion": "N 98%; bends ReN₄ groups"}, {"frequency_cm-1": 434, "symmetry": "Ag", "allowed_in": "Raman", "gruneisen_parameter": 1.16, "slope_cm-1_per_GPa": 6.2, "kinetic_energy_and_motion": "N 55%, Li 37%; bends ReN₄ groups"}, {"frequency_cm-1": 449, "symmetry": "Bu", "allowed_in": "infrared", "gruneisen_parameter": 1.31, "slope_cm-1_per_GPa": 7.2, "kinetic_energy_and_motion": "Li 79%, N 17%"}, {"frequency_cm-1": 451, "symmetry": "Ag", "allowed_in": "Raman", "gruneisen_parameter": 0.65, "slope_cm-1_per_GPa": 3.6, "kinetic_energy_and_motion": "N 82%; bends ReN₄ groups"}, {"frequency_cm-1": 455, "symmetry": "Au", "allowed_in": "infrared", "gruneisen_parameter": 1.0, "slope_cm-1_per_GPa": 5.6, "kinetic_energy_and_motion": "Li 97%"}, {"frequency_cm-1": 461, "symmetry": "Ag", "allowed_in": "Raman", "gruneisen_parameter": 0.88, "slope_cm-1_per_GPa": 5.0, "kinetic_energy_and_motion": "N 54%, Li 44%"}, {"frequency_cm-1": 470, "symmetry": "Bg", "allowed_in": "Raman", "gruneisen_parameter": 0.9, "slope_cm-1_per_GPa": 5.2, "kinetic_energy_and_motion": "Li 86%"}, {"frequency_cm-1": 484, "symmetry": "Bu", "allowed_in": "infrared", "gruneisen_parameter": 0.75, "slope_cm-1_per_GPa": 4.5, "kinetic_energy_and_motion": "N 82%, Li 17%; bends ReN₄ groups"}, {"frequency_cm-1": 758, "symmetry": "Bu", "allowed_in": "infrared", "gruneisen_parameter": 0.5, "slope_cm-1_per_GPa": 4.6, "kinetic_energy_and_motion": "N 90%; stretches Re–N antisymmetrically"}, {"frequency_cm-1": 770, "symmetry": "Ag", "allowed_in": "Raman", "gruneisen_parameter": 0.41, "slope_cm-1_per_GPa": 3.9, "kinetic_energy_and_motion": "N 90%; stretches Re–N antisymmetrically"}, {"frequency_cm-1": 818, "symmetry": "Ag", "allowed_in": "Raman", "gruneisen_parameter": 0.43, "slope_cm-1_per_GPa": 4.3, "kinetic_energy_and_motion": "N 91%; stretches Re–N antisymmetrically"}, {"frequency_cm-1": 828, "symmetry": "Au", "allowed_in": "infrared", "gruneisen_parameter": 0.62, "slope_cm-1_per_GPa": 6.3, "kinetic_energy_and_motion": "N 92%; stretches Re–N antisymmetrically"}, {"frequency_cm-1": 833, "symmetry": "Bu", "allowed_in": "infrared", "gruneisen_parameter": 0.39, "slope_cm-1_per_GPa": 4.0, "kinetic_energy_and_motion": "N 92%; stretches Re–N antisymmetrically"}, {"frequency_cm-1": 833, "symmetry": "Bg", "allowed_in": "Raman", "gruneisen_parameter": 0.61, "slope_cm-1_per_GPa": 6.2, "kinetic_energy_and_motion": "N 91%; stretches Re–N antisymmetrically"}, {"frequency_cm-1": 971, "symmetry": "Ag", "allowed_in": "Raman", "gruneisen_parameter": 0.42, "slope_cm-1_per_GPa": 5.0, "kinetic_energy_and_motion": "N 99%; stretches Re–N symmetrically"}, {"frequency_cm-1": 972, "symmetry": "Bu", "allowed_in": "infrared", "gruneisen_parameter": 0.43, "slope_cm-1_per_GPa": 5.0, "kinetic_energy_and_motion": "N 99%; stretches Re–N symmetrically"}], "bulk_modulus_GPa": 82, "percent_change_of_axes_for_1_percent_of_volume": {"a": 0.24, "b": 0.35, "c": 0.41}}, "ground_state": {"method": "r²SCAN", "program": "dft", "energy_above_hull_meV_per_atom": 0, "magnetic_order": "none"}, "notes_on_the_results": {"notes": ["A separate calculation of its harmonic spectrum, by frozen waves, found no imaginary mode at its own wavevectors."]}, "run_times": {"this_property": ["r²SCAN relaxation in a fixed cell, 9 runs (16 atoms, 160 k-points): from 13 s (4 steps) to 27 s (6 steps) on 16 vCPUs (AMD EPYC), summing to 3.0 min.", "r²SCAN DFPT Γ-point phonons with their ground state, 3 runs (16 atoms, 60 k-points): 20 to 51 s each on 16 vCPUs, summing to 1.8 min.", "Together these used 77 vCPU-minutes."]}}